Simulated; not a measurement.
{"property": "hyperfine couplings of a paramagnetic defect, as ESR and ENDOR would see them", "host": "bixbyite In₂O₃", "formula": "In2O3", "defect": "Br on a site of O", "symbol": "Br_O", "charge": 2, "spin_S": "1/2", "method": "Every coupling is calculated by DFT, and not measured, in the plane-wave PAW program VASP 6.6.1 (a patched build), with the tensors as in Szász, Hornos, Marsman and Gali (Phys. Rev. B 88, 075202). Each is under its method's name: the screened hybrid HSE06; DD-PBE0, an unscreened hybrid with a share of 1/ε∞ = 0.232 of exact exchange (with ε∞ from r²SCAN in our DFT code); the meta-GGA r²SCAN; or the GGA PBEsol. With less exact exchange a trapped carrier tends to spread further. The cell has 160 sites, on r²SCAN's lattice from our DFT code, with the Γ point alone, a cutoff of 400 eV and the PAW files Br_GW, In_d and O. The starting structure and the spin came from an earlier search over sites, shapes and spins, in r²SCAN and HSE06 in our DFT code. HSE06 relaxed it at that spin, aiming at forces under 0.05 eV/Å. Each method was then made self-consistent at that one structure and spin, from HSE06's orbitals. The contact term includes VASP's perturbative term for the core's polarisation at O, which VASP finds with a GGA's potential in every method. It leaves out the frozen core's polarisation at Br and In. The calculation is scalar-relativistic, with no spin–orbit coupling, and so has no g shift and no orbital term. It has no vibrations either. Nuclear spins, moments and abundances are from EasySpin's table, after Stone (IAEA INDC(NDS)-0658 and 0650).", "lab_check": "For nuclei other than transition-metal guests' own, the method passed its check against 73 measured couplings of 45 centres: HSE06's median error in a coupling's size was 7%, with 65 within 30%. DD-PBE0's was 7%, r²SCAN's 10% and PBEsol's 19%. HSE06's median error in 16 measured quadrupole couplings' sizes was 8%, and 58 of 71 centres had the point group of their source's model. Signs weren't checked, and many of the measured values were read from abstracts or from others' tables. Another 8 measured centres have no finished calculation.", "known_error": "In tests in HSE06 on a few centres, the largest coupling of the atom with the most spin changed by up to 7% in a cell twice as large (5 centres, in SiC, AlN, Si₃N₄ and HfO₂), by up to 3% with a higher cutoff and finer grids (9 centres), and by under 1% when relaxed further (10). In the first two of those tests, weaker couplings changed by up to 11% and 6%. All of those were at the Γ point. For five more centres in smaller cells of InGaZnO₄, In₂O₃ and ZnO, three of them at a mean-value point, the higher cutoff and finer grids changed none by over 4%. In narrower gaps the spin reaches further, and the errors are larger: for Se⁺ in Si, in PBEsol, 512 sites on a mesh changed the nearest Si's coupling by about 20%, and a weaker one by over a factor of two. Each PAW file was tested on a few small radicals or free ions, against all-electron X2C in PySCF in the same functional, with the coupling's operator by our own code. Each isotope below has VASP's error in a for the worst test with s-like spin, and for the worst with pure p or d spin, whose a comes from polarisation alone, where there was such a test. Those errors are percentages of the all-electron HSE06 value, and a positive one lies on the side away from zero. With p or d spin, much of r²SCAN's and PBEsol's difference from HSE06 in a is this error in the core's treatment, so b and the atoms' spins compare the functionals more fairly. The field gradients weren't tested in that way. Quadrupole couplings of B, Zn, Ga, Ge and In may be somewhat off. Searching 47 defects again, with three times the random moves, found a state that was over 0.1 eV lower at 5 of their 154 stable charges (3%), all in oxides.", "definitions": "Couplings are for H = S·A·I, with the state's whole spin S, and include the sign of the isotope's magnetic moment. The isotropic part a is the contact term. The axial part b is half of the dipolar principal value of largest size, so an axial tensor has a + 2b along its axis and a − b across it. At g = 2, 28.0 MHz splits a line by 1 mT. Vzz is the electric field gradient's principal value of largest size, and η is |Vxx − Vyy|/|Vzz|. In the methods other than HSE06, b and Vzz are from the principal values whose axes lie nearest to HSE06's. An atom's spin is the net spin, in electrons, of all the space that is nearer to it than to any other atom, so a vacancy's is shared among its neighbours. The parts by angular momentum are those within its PAW sphere, which misses much of a diffuse orbital and can take in some of a neighbour's. Places are in Å from the defect's middle. They and the axes are in the Cartesian frame of the primitive cell below. A small v is a vacancy.", "structure_in_HSE06": {"in_words": "One Br lies 0.66 Å from a 4-fold site of O, with 3 O at 2.36 to 3.00 Å and 4 In at 2.48 to 2.97 Å.", "atoms_as_element_x_y_z_spin": ["Br 0.00 0.00 0.00 0.22", "O -1.71 -0.17 -1.62 0.63", "In -0.67 -2.29 -0.67 0.00", "In 2.16 1.40 -0.62 0.00", "In -0.37 1.44 2.20 0.00", "O 0.99 2.60 0.80 0.01", "In 2.01 -1.41 1.67 0.01", "O -1.81 2.23 0.87 0.00"]}, "spin_on_all_atoms_by_element": {"HSE06": {"Br": 0.22, "In": -0.01, "O": 0.79}, "DD-PBE0": {"Br": 0.22, "In": -0.01, "O": 0.79}, "r²SCAN": {"Br": 0.22, "In": -0.01, "O": 0.79}, "PBEsol": {"Br": 0.23, "In": 0.01, "O": 0.77}}, "isotopes": {"⁷⁹Br": {"I": "3/2", "γ/2π_MHz/T": 10.704, "Q_barn": 0.313, "natural_abundance_percent": 50.69, "tests_on_radicals": {"with s-like spin": {"all_electron_a_in_HSE06_MHz": 184, "VASP's_error_percent": {"HSE06": -17, "r²SCAN": -31, "PBEsol": -6}}, "with pure p spin": {"all_electron_a_in_HSE06_MHz": -279, "VASP's_error_percent": {"HSE06": 16, "r²SCAN": 51, "PBEsol": 0}}, "VASP's_error_in_b_in_HSE06_percent": 2}}, "¹⁷O": {"I": "5/2", "γ/2π_MHz/T": -5.774, "Q_barn": -0.0256, "natural_abundance_percent": 0.038, "tests_on_radicals": {"with s-like spin": {"all_electron_a_in_HSE06_MHz": -275, "VASP's_error_percent": {"HSE06": 3, "r²SCAN": 15, "PBEsol": 6}}, "with pure p spin": {"all_electron_a_in_HSE06_MHz": -58.8, "VASP's_error_percent": {"HSE06": 5, "r²SCAN": 69, "PBEsol": 19}}, "VASP's_error_in_b_in_HSE06_percent": 2}}, "¹¹⁵In": {"I": "9/2", "γ/2π_MHz/T": 9.386, "Q_barn": 0.77, "natural_abundance_percent": 95.71, "tests_on_radicals": {"with s-like spin": {"all_electron_a_in_HSE06_MHz": 3007, "VASP's_error_percent": {"HSE06": -3, "r²SCAN": 0, "PBEsol": 1}}, "with pure p spin": {"all_electron_a_in_HSE06_MHz": -489, "VASP's_error_percent": {"HSE06": -3, "r²SCAN": 2, "PBEsol": -2}}, "VASP's_error_in_b_in_HSE06_percent": 0}}}, "about_the_shells": "No symmetry was imposed on the runs. The approximate point group has those of the crystal's operations that keep the nearby atoms within 0.07 Å (0.2 Å in a flexible network, if its bonds match), and the main spins and their couplings within 15%, in HSE06 or on a mesh if one was run. Spins and tensors are averaged over it, since the supercell and its k-point often have less symmetry than the defect. Where they split like nuclei by more than that, the group found is too low. A shell is the nuclei of one element that lie about as far from the defect's middle and whose principal values match within about 5% of the largest, by symmetry or by chance. Its values are their mean, and its place, neighbours and axis are those of one of them. Only the defect's own atoms, those with the most spin and the most strongly coupled are given, and none that lies nearly as close to the defect's image in the next cell. The values are for one frozen structure, whose spin can be gathered on fewer atoms than ESR finds. A real centre that hops or tunnels between like distortions shows their average, and one on another of the host's sites may differ.", "approximate_point_group": "C1", "shells": [{"nucleus": "⁷⁹Br", "count": 1, "role": "the defect's own", "place_Å": "0.00 0.00 0.00", "from_the_nearest_atom_with_the_most_spin_Å": 2.36, "neighbours": "1 O at 2.36 Å and 4 In at 2.48 to 2.97 Å", "spin_on_each_atom": {"HSE06": 0.215, "DD-PBE0": 0.217, "r²SCAN": 0.215, "PBEsol": 0.226}, "spin_in_its_sphere_in_HSE06": {"s": 0.012, "p": 0.163, "d": 0.004}, "isotropic_a_MHz": {"HSE06": 407, "DD-PBE0": 391, "r²SCAN": 423, "PBEsol": 293}, "axial_b_MHz": {"HSE06": 210, "DD-PBE0": 212, "r²SCAN": 211, "PBEsol": 219}, "principal_values_in_HSE06_MHz": [827, 197, 196], "axis_of_b_in_HSE06": "0.72 0.03 0.70", "quadrupole_coupling_eQVzz/h_MHz": {"HSE06": 180, "DD-PBE0": 182, "r²SCAN": 175, "PBEsol": 191}, "η_in_HSE06": 0.11}, {"nucleus": "¹⁷O", "count": 1, "role": "the one with the most spin in HSE06", "place_Å": "-1.71 -0.17 -1.62", "neighbours": "4 In at 2.27 to 2.54 Å and 1 Br at 2.36 Å", "spin_on_each_atom": {"HSE06": 0.625, "DD-PBE0": 0.62, "r²SCAN": 0.565, "PBEsol": 0.475}, "spin_in_its_sphere_in_HSE06": {"s": 0.013, "p": 0.541}, "isotropic_a_MHz": {"HSE06": -66.6, "DD-PBE0": -63.9, "r²SCAN": -95.1, "PBEsol": -41.9}, "core's_part_of_a_in_HSE06_MHz": 87.8, "axial_b_MHz": {"HSE06": -99.7, "DD-PBE0": -99.0, "r²SCAN": -91.0, "PBEsol": -74.3}, "principal_values_in_HSE06_MHz": [-266, 33.1, 33.0], "axis_of_b_in_HSE06": "0.70 0.00 0.71", "quadrupole_coupling_eQVzz/h_MHz": {"HSE06": -10.5, "DD-PBE0": -10.4, "r²SCAN": -9.11, "PBEsol": -7.13}, "η_in_HSE06": 0.05}, {"nucleus": "¹¹⁵In", "count": 1, "place_Å": "-3.20 -1.41 -2.85", "from_the_nearest_atom_with_the_most_spin_Å": 2.3, "neighbours": "6 O at 2.08 to 2.30 Å", "spin_on_each_atom": {"HSE06": 0.0, "DD-PBE0": 0.0, "r²SCAN": 0.0, "PBEsol": 0.004}, "spin_in_its_sphere_in_HSE06": {"s": -0.008, "p": -0.003, "d": 0.01}, "isotropic_a_MHz": {"HSE06": -217, "DD-PBE0": -212, "r²SCAN": -213, "PBEsol": -130}, "axial_b_MHz": {"HSE06": 6.47, "DD-PBE0": 6.48, "r²SCAN": 5.54, "PBEsol": 5.66}, "principal_values_in_HSE06_MHz": [-223, -223, -204], "axis_of_b_in_HSE06": "0.62 0.32 0.71", "quadrupole_coupling_eQVzz/h_MHz": {"HSE06": 154, "DD-PBE0": 153, "r²SCAN": 146, "PBEsol": 147}, "η_in_HSE06": 0.68}, {"nucleus": "¹¹⁵In", "count": 1, "place_Å": "-0.87 1.25 -3.18", "from_the_nearest_atom_with_the_most_spin_Å": 2.27, "neighbours": "6 O at 2.11 to 2.27 Å", "spin_on_each_atom": {"HSE06": -0.006, "DD-PBE0": -0.006, "r²SCAN": -0.005, "PBEsol": -0.004}, "spin_in_its_sphere_in_HSE06": {"s": -0.003, "p": -0.004}, "isotropic_a_MHz": {"HSE06": -67.4, "DD-PBE0": -65.7, "r²SCAN": -64.4, "PBEsol": -58.7}, "axial_b_MHz": {"HSE06": -2.18, "DD-PBE0": -2.13, "r²SCAN": -2.25, "PBEsol": -1.83}, "principal_values_in_HSE06_MHz": [-71.8, -65.9, -64.6], "axis_of_b_in_HSE06": "0.36 0.77 -0.53", "quadrupole_coupling_eQVzz/h_MHz": {"HSE06": 158, "DD-PBE0": 157, "r²SCAN": 144, "PBEsol": 136}, "η_in_HSE06": 0.67}, {"nucleus": "¹¹⁵In", "count": 1, "place_Å": "-3.16 1.24 -0.58", "from_the_nearest_atom_with_the_most_spin_Å": 2.28, "neighbours": "6 O at 2.13 to 2.28 Å", "spin_on_each_atom": {"HSE06": -0.005, "DD-PBE0": -0.005, "r²SCAN": -0.005, "PBEsol": -0.004}, "spin_in_its_sphere_in_HSE06": {"s": -0.002, "p": -0.004, "d": -0.001}, "isotropic_a_MHz": {"HSE06": -57.4, "DD-PBE0": -55.9, "r²SCAN": -56.6, "PBEsol": -56.4}, "axial_b_MHz": {"HSE06": -1.93, "DD-PBE0": -1.88, "r²SCAN": -1.91, "PBEsol": -1.59}, "principal_values_in_HSE06_MHz": [-61.2, -56.1, -54.8], "axis_of_b_in_HSE06": "-0.63 0.70 0.33", "quadrupole_coupling_eQVzz/h_MHz": {"HSE06": 179, "DD-PBE0": 178, "r²SCAN": 168, "PBEsol": 170}, "η_in_HSE06": 0.27}, {"nucleus": "¹¹⁵In", "count": 1, "place_Å": "2.01 -1.41 1.67", "from_the_nearest_atom_with_the_most_spin_Å": 5.12, "neighbours": "5 O at 2.06 to 2.22 Å and 1 Br at 2.97 Å", "spin_on_each_atom": {"HSE06": 0.005, "DD-PBE0": 0.006, "r²SCAN": 0.005, "PBEsol": 0.006}, "spin_in_its_sphere_in_HSE06": {"s": -0.002, "p": -0.001, "d": 0.002}, "isotropic_a_MHz": {"HSE06": -45.5, "DD-PBE0": -45.7, "r²SCAN": -52.2, "PBEsol": -36.1}, "axial_b_MHz": {"HSE06": 2.23, "DD-PBE0": 2.25, "r²SCAN": 2.17, "PBEsol": 2.27}, "principal_values_in_HSE06_MHz": [-48.0, -47.5, -41.1], "axis_of_b_in_HSE06": "0.61 -0.33 0.72", "quadrupole_coupling_eQVzz/h_MHz": {"HSE06": 153, "DD-PBE0": 153, "r²SCAN": 146, "PBEsol": 147}, "η_in_HSE06": 0.86}, {"nucleus": "¹⁷O", "count": 1, "place_Å": "-2.15 -0.24 -4.27", "from_the_nearest_atom_with_the_most_spin_Å": 2.69, "neighbours": "4 In at 2.12 to 2.25 Å", "spin_on_each_atom": {"HSE06": 0.057, "DD-PBE0": 0.058, "r²SCAN": 0.068, "PBEsol": 0.073}, "spin_in_its_sphere_in_HSE06": {"s": 0.001, "p": 0.054}, "isotropic_a_MHz": {"HSE06": -7.41, "DD-PBE0": -7.04, "r²SCAN": -9.75, "PBEsol": -4.79}, "core's_part_of_a_in_HSE06_MHz": 8.86, "axial_b_MHz": {"HSE06": -10.4, "DD-PBE0": -10.5, "r²SCAN": -11.9, "PBEsol": -12.1}, "principal_values_in_HSE06_MHz": [-28.3, 3.21, 2.84], "axis_of_b_in_HSE06": "-0.03 -0.07 1.00", "quadrupole_coupling_eQVzz/h_MHz": {"HSE06": -2.16, "DD-PBE0": -2.15, "r²SCAN": -2.11, "PBEsol": -2.21}, "η_in_HSE06": 0.51}, {"nucleus": "¹¹⁵In", "count": 1, "place_Å": "-0.67 -2.29 -0.67", "from_the_nearest_atom_with_the_most_spin_Å": 2.54, "neighbours": "4 O at 2.05 to 2.13 Å and 1 Br at 2.48 Å", "spin_on_each_atom": {"HSE06": -0.002, "DD-PBE0": -0.002, "r²SCAN": -0.001, "PBEsol": 0.0}, "spin_in_its_sphere_in_HSE06": {"s": -0.001, "p": -0.003, "d": 0.001}, "isotropic_a_MHz": {"HSE06": -16.0, "DD-PBE0": -15.4, "r²SCAN": -9.5, "PBEsol": -11.2}, "axial_b_MHz": {"HSE06": -2.25, "DD-PBE0": -2.21, "r²SCAN": -1.72, "PBEsol": -1.38}, "principal_values_in_HSE06_MHz": [-20.5, -15.9, -11.5], "quadrupole_coupling_eQVzz/h_MHz": {"HSE06": 353, "DD-PBE0": 353, "r²SCAN": 339, "PBEsol": 339}, "η_in_HSE06": 0.35}], "agreement_between_methods": {"about": "Each is against HSE06. The overlap is 1 − Σ|s − s′|/Σ(|s| + |s′|) over all atoms, and is 1 where their spins are the same. The counts and the mean are over the shells above that have a principal value of 5 MHz or more in HSE06, and the mean is of the changes' sizes, in the principal value whose axis lies nearest to that of HSE06's largest. DD-PBE0 has nearly HSE06's share of exact exchange in this host, so their agreement is little test.", "DD-PBE0": {"overlap_of_the_atoms'_spins": 0.99, "shells_with_the_same_sign_of_a": "8 of 8", "same_strongest_shell": true, "mean_change_in_the_largest_principal_value_percent": 2}, "r²SCAN": {"overlap_of_the_atoms'_spins": 0.94, "shells_with_the_same_sign_of_a": "8 of 8", "same_strongest_shell": true, "mean_change_in_the_largest_principal_value_percent": 10}, "PBEsol": {"overlap_of_the_atoms'_spins": 0.86, "shells_with_the_same_sign_of_a": "8 of 8", "same_strongest_shell": true, "mean_change_in_the_largest_principal_value_percent": 19}}, "host_crystal": {"space_group": "Ia-3", "primitive_cell_Å": ["5.0785 5.0785 5.0785", "5.0785 -5.0785 -5.0785", "-5.0785 5.0785 -5.0785"], "supercell_matrix": [[-1, 1, 0], [-1, -1, -2], [-1, -2, -1]], "nearest_image_Å": 14.4}, "run_times": ["a rough start in PBEsol or PBEsol+U, an HSE06 relaxation, and the couplings in HSE06 and then in the three other methods, in VASP (160 atoms): 4,830 s on 32 vCPUs (AMD EPYC)."]}